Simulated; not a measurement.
{"formula": "LiBaF3", "space_group": "Pm-3m", "property": "band gap under pressure", "method": {"name": "r²SCAN, from cells of slightly less and more volume with the shape and atoms relaxed, at 0 K", "program": "our DFT code", "known_error": "In our tests of r²SCAN on nine mostly stiff crystals without moments, the gap's dE/d ln V was on average 1.0 eV from the measured one and its dE/dP 7 meV per GPa, though a soft crystal's error per GPa can be many times that."}, "notes": ["The remaining notes are on the crystal's structure and ground state.", "The gap of a halide in r²SCAN is typically 25 to 35% too narrow, by our tests."], "values": {"gap_slope_with_pressure_meV_per_GPa": 22.4, "gap_slope_with_log_volume_eV": -1.8, "least_direct_gap_slope_with_log_volume_eV": -1.8, "hydrostatic_bulk_modulus_GPa": 80.1}, "measured": ["The measured bulk modulus is 75.9 GPa, from high-pressure structural measurements (quoted by Vaitheeswaran et al., Journal of Physics: Condensed Matter, 2016).", "Crystals usually soften as they warm, so a modulus that is measured at room temperature tends to lie below the true one at 0 K.", "Measured: bulk modulus 74.24 GPa (single crystal, 293 K, adiabatic, ultrasonic pulse).", "Measured: bulk modulus 74.24 GPa (cubic, 293 K, adiabatic, from single-crystal elastic constants, ultrasonic pulse)."], "structure": {"cell": {"a": 3.982}, "sites": [["Li", "1a", 0, 0, 0], ["Ba", "1b", 0.5, 0.5, 0.5], ["F", "3d", 0.5, 0, 0]], "relaxed_in": "r²SCAN", "starting_structure": "a calculated one from the Materials Project"}, "ground_state": {"method": "r²SCAN", "program": "our DFT code", "energy_above_hull_meV_per_atom": 0, "band_gap_eV": 7.4, "magnetic_order": "none"}, "repeats": [{"of": "a calculation under pressure", "report": ["This is VASP's calculation of the response to pressure, in r²SCAN, after the crystal was relaxed again.", "Under pressure: with 2% less and more volume (steps of 0.02 in ln V), and the shape and atoms relaxed, the pressure changes by +1.71 and −1.58 GPa, which is a bulk modulus of 82.1 GPa.", "The r²SCAN gap changes by +35 meV when squeezed and by −36 meV when stretched, so dE/d ln V is −1.77 eV and dE/dP is 21.6 meV per GPa.", "The gap stays direct, so the least direct gap has the same slope.", "In our tests in r²SCAN, its moduli then differed from our DFT code's by 3 to 7%.", "To allow for noise, this repeat takes a kink 1.5 times as large as a first run would. It may leave a strained cell's shape less fully relaxed, and doesn't refine its search for the band edges."], "run_times": {"this_calculation": ["The learned potential PET-OMat, finite-difference Hessian to precondition DFT's relaxation, 4 runs (5 atoms): 1 to 10 s each on 4 vCPUs (AMD EPYC), summing to 13 s."]}}], "notes_on_the_results": {"notes": ["With 2% less and more volume (steps of 0.02 in ln V), and the shape and atoms relaxed, the pressure changes by +1.68 and −1.53 GPa, which is a bulk modulus of 80.1 GPa.", "The r²SCAN gap changes by +35 meV when squeezed and by −37 meV when stretched, so dE/d ln V is −1.80 eV and dE/dP is 22.4 meV per GPa.", "The gap stays direct, so the least direct gap has nearly the same slope."]}, "run_times": {"this_property": ["Our DFT code, r²SCAN relaxation in a fixed cell, 3 runs (5 atoms, 686 k-points, 1 step): 6 s each on 4 vCPUs (AMD EPYC), summing to 18 s.", "Our DFT code, r²SCAN single point with band energies, 3 runs (5 atoms, 128 k-points): from 5 s (bands at 28 k-points) to 6 s (bands at 36 k-points) on 4 vCPUs (AMD EPYC), summing to 17 s.", "Together these used 2.3 vCPU-minutes."]}}